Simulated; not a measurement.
{"formula": "SrAgAs", "space_group": "P6_3/mmc", "property": "electric field gradients and quadrupole couplings", "method": {"name": "r²SCAN", "program": "dft", "known_error": "In our tests on 74 crystals, 83 quadrupole couplings of various elements lay typically 10% from the measured ones, and within 25% four times in five, though small ones can be far off."}, "notes": ["The gradients are for atoms at rest. Vzz is the tensor's principal value of largest size. A coupling is the size of eQVzz/h, for the isotope's tabulated quadrupole moment Q (Stone, IAEA, INDC(NDS)-0833, 2021)."], "caution": "The crystal's structure or ground state is in some doubt; see the notes after the results.", "structure": {"cell": {"a": 4.537, "c": 8.383}, "sites": [["Sr", "2a", 0, 0, 0], ["Ag", "2c", "1/3", "2/3", 0.25], ["As", "2d", "1/3", "2/3", 0.75]], "relaxed_in": "r²SCAN", "starting_structure": "a calculated one from the Open Quantum Materials Database"}, "values": {"sites": {"Sr": {"Vzz_1e21_V_per_m2": -0.12, "asymmetry": 0.0, "isotope": "87Sr", "quadrupole_coupling_size_MHz": 0.888, "highest_NQR_line_MHz": 0.148}, "Ag": {"Vzz_1e21_V_per_m2": 19.2, "asymmetry": 0.0}, "As": {"Vzz_1e21_V_per_m2": -8.86, "asymmetry": 0.0, "Vzz_axis": "along c", "isotope": "75As", "quadrupole_coupling_size_MHz": 66.6, "highest_NQR_line_MHz": 33.3}}}, "ground_state": {"method": "r²SCAN", "program": "dft", "energy_above_hull_meV_per_atom": 0, "magnetic_order": "none"}, "notes_on_the_results": {"notes": ["By Löwdin's projections, As's p orbital along the axis of Vzz holds 1.48 electrons, and the two across it 1.34 each on average. These counts move charge from anions to cations, so they compare only between sites with like neighbours, and to about 0.03 electron. In our tests an imbalance of under 0.2 electron followed the gradient poorly.", "The remaining notes are on the crystal's structure and ground state.", "The crystal's relaxation began in space group Pnma with 12 atoms in the primitive cell, and ended within 0.03 Å of the higher symmetry of space group P6_3/mmc.", "Learned potentials relaxed some other structures of this formula and put them higher, and DFT didn't calculate them, so one may still be lower.", "In r²SCAN, a gap as narrow as this crystal's is often half the real one, or less."]}, "run_times": {"this_property": ["r²SCAN single point with electric field gradients (6 atoms, 320 k-points): 8 s on 4 vCPUs (AMD EPYC).", "r²SCAN single point (6 atoms, 320 k-points): 9 s on 4 vCPUs (AMD EPYC).", "Together these used 68 vCPU-seconds."]}}